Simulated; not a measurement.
{"case": "Cl as an interstitial at the interface of GeO₂ on Ge(001)", "method": "The results below are calculated by density functional theory, and not measured. Each follows the name of its functional. The learned potential PET-MAD relaxed 334 starting structures. From its lowest, the roomiest holes and displacements of the best, r²SCAN in our DFT code (PAW, 500 eV, Gaussian smearing of 0.1 eV) relaxed 40 to 0.02 eV/Å on a shifted 3×3 k-mesh, and gave the listed sites' values on 5×5. The slab has a dipole correction. Its two ends are held, at the distance that PET-MAD's relaxation or else the clean cell gave, unless r²SCAN's stress across it was over 0.3 GPa and so reset that. HSE06, also in our DFT code, ran on the whole cell at r²SCAN's structures. Its value is its difference from r²SCAN on 2×2, added to r²SCAN's. Taking that on 2×2 with another shift instead moves the energies and shifts that are given by up to 0.05 eV. A site has spin only where a moment is given, but HSE06 also allows it on the others that have no wide gap. Nothing has spin–orbit coupling.", "check_against_measurements": "This method failed its check against measurements: at Si/SiO₂, r²SCAN missed six segregation energies from silicon's interior by 0.46 eV (root mean square), binding all five donors and acceptors 0.4 to 0.5 eV too weakly, and HSE06 did no better. Four energies that involve the oxide's interior put the dopant 2.5 to 4.6 eV too high there, and five potential steps missed measured changes in the band offset, mostly at unknown densities of dopant, by 1.06 eV, against 0.64 eV for guessing no change. No measurement tested the offsets themselves, which site is lowest, or any interface but SiO₂ on Si and on SiC.", "numerical_checks": "In 13 cases at insulators, r²SCAN single points in VASP came within 0.06 eV of our DFT code's for one segregation energy each and any shift, and a finer k-mesh moved those by up to 0.03 eV. A longer search found one lower site for that energy, of N by 0.18 eV, and a form of Se in Si that only a dense sheet can take.", "limits": "This is one ordered interface at 0 K, with one dopant atom in each cell. It has no steps, dislocations, vacancies, clusters or second phases, which can dominate a real sample, and nothing tests whether so much of the dopant would dissolve.", "interface": "Calculated figures here are r²SCAN's, unless another method is named. The slab has 30 Å of Ge(001), at r²SCAN's lattice constant (a = 5.676 Å), under 17 Å of GeO₂. The oxide is one small network of GeO₄ tetrahedra, of about 3.6 g/cm³ on average, which stands in for the glass but repeats with the cell. The middle of its widest cage is about 2.9 Å from the nearest atom. No bond dangles, and hydrogen closes both outer faces. The cell has four Ge atoms that bond both to O and to the semiconductor, with which they are counted. They lie in one plane, and each has two O neighbours. Two O atoms each bridge two of them. It is from 96 networks that were annealed by switching bonds under a model of springs. Of the denser ones, the learned potential PET-MAD picked and annealed four of low energy, and r²SCAN's energies chose among those. A real interface has many local structures, and this is only one. It was relaxed in r²SCAN with its top free, and its outer atoms at both ends are held from then on. Two dozen coolings of 3 ps with PET-MAD, which began at 700 to 1900 K, all returned to it.", "definitions": "The segregation energy is that of the cell with Cl on the lowest site found at the interface, less that with it on the lowest found in one side's interior, both as an interstitial. It is negative where the dopant prefers the interface, which reaches from about 2.7 Å under the boundary to 3.5 Å over it. The boundary is the height at which Ge, below, meets GeO₂. The energies in sites count from that lowest site at the interface. Every cell is neutral and has one dopant, so in an interior too the dopants form a sheet. Its carriers can pass to the other side, 1 to 2 nm away, so that reference isn't a bulk crystal's at a set Fermi level. The shift, or potential step, is the rise that the dopant gives to the bands of GeO₂ against those of Ge, from the electrostatic potential at each side's deep atoms. Cl was also tried in place of Ge or O, with DFT only where the potential put that near the lowest. Sites that replace different atoms are compared at the chemical potentials that the crystals Ge and GeO₂ set, which is the oxygen-poor limit, with silica or germania in the quartz form.", "warnings": ["There is no value at a lower density, so how far the results are from a lone dopant's is untested.", "Some of these results are doubtful; see the notes after them."], "dopant_density_in_1e14_per_cm2": 1.55, "segregation_energy_eV": {"from the interior of Ge": {"r2SCAN": -2.01, "HSE06": -1.76}, "from the interior of GeO₂": {"r2SCAN": null, "HSE06": null}}, "potential_step_eV": {"r2SCAN": 0.37, "HSE06": 0.33}, "lowest_site_at_the_interface": {"relaxed_in": "r2SCAN", "place": "the interface", "sort": "as an interstitial", "height_over_the_boundary_A": 1.1, "neighbours": "1 Ge at 2.18 Å", "largest_move_of_another_atom_A": 0.8}, "partition_energy_eV": {"inside GeO₂ less inside Ge": {"r2SCAN": null, "HSE06": null}}, "over_all_sorts_of_site_in_r2SCAN": {"lowest_sort": {"at the interface": "in place of O", "inside Ge": "as an interstitial"}, "segregation_energy_eV": {"from the interior of Ge": -2.18}, "potential_step_eV": -0.11}, "sites": [{"relaxed_in": "r2SCAN", "place": "the interior of Ge", "sort": "as an interstitial", "height_over_the_boundary_A": -14.7, "neighbours": "2 Ge at 2.33 to 2.35 Å", "largest_move_of_another_atom_A": 0.8, "counts_as_the_interface": false, "energy_eV": {"r2SCAN": 2.01, "HSE06": 1.76}}, {"relaxed_in": "r2SCAN", "place": "the interior of Ge", "sort": "as an interstitial", "height_over_the_boundary_A": -13.3, "neighbours": "2 Ge at 2.33 to 2.34 Å", "largest_move_of_another_atom_A": 0.8, "counts_as_the_interface": false, "energy_eV": {"r2SCAN": 2.02}}, {"relaxed_in": "r2SCAN", "place": "the interface", "sort": "in place of O", "height_over_the_boundary_A": 0.2, "neighbours": "1 Ge at 2.17 Å", "replaces_atom": 124, "largest_move_of_another_atom_A": 1.1, "moment_muB": {"r2SCAN": 1.0}, "counts_as_the_interface": true, "energy_eV": {"r2SCAN": -0.17, "HSE06": -0.31}, "potential_step_eV": {"r2SCAN": -0.11, "HSE06": -0.12}}, {"relaxed_in": "r2SCAN", "place": "the interface", "sort": "in place of O", "height_over_the_boundary_A": 0.3, "neighbours": "1 Ge at 2.20 Å", "replaces_atom": 151, "moved_off_that_site_A": 0.6, "largest_move_of_another_atom_A": 1.1, "moment_muB": {"r2SCAN": 1.0}, "counts_as_the_interface": true, "energy_eV": {"r2SCAN": -0.15}, "potential_step_eV": {"r2SCAN": -0.1}}, {"relaxed_in": "r2SCAN", "place": "the interface", "sort": "as an interstitial", "height_over_the_boundary_A": 0.7, "neighbours": "1 Ge at 2.23 Å", "largest_move_of_another_atom_A": 0.8, "counts_as_the_interface": true, "energy_eV": {"r2SCAN": 0.09}, "potential_step_eV": {"r2SCAN": 0.52}}, {"relaxed_in": "r2SCAN", "place": "the interface", "sort": "as an interstitial", "height_over_the_boundary_A": 1.0, "neighbours": "1 Ge at 2.21 Å", "largest_move_of_another_atom_A": 0.9, "counts_as_the_interface": true, "energy_eV": {"r2SCAN": 0.04}, "potential_step_eV": {"r2SCAN": 0.48}}, {"relaxed_in": "r2SCAN", "place": "the interface", "sort": "as an interstitial", "height_over_the_boundary_A": 1.1, "neighbours": "1 Ge at 2.18 Å", "largest_move_of_another_atom_A": 0.8, "counts_as_the_interface": true, "energy_eV": {"r2SCAN": 0.0, "HSE06": 0.0}, "potential_step_eV": {"r2SCAN": 0.37, "HSE06": 0.33}}, {"relaxed_in": "r2SCAN", "place": "the interface", "sort": "as an interstitial", "height_over_the_boundary_A": 1.3, "neighbours": "1 Ge at 2.18 Å", "largest_move_of_another_atom_A": 0.7, "counts_as_the_interface": true, "energy_eV": {"r2SCAN": 0.03, "HSE06": -0.02}, "potential_step_eV": {"r2SCAN": 0.35, "HSE06": 0.31}}, {"relaxed_in": "r2SCAN", "place": "the interior of GeO₂", "sort": "as an interstitial", "height_over_the_boundary_A": 5.8, "neighbours": "1 O at 2.56 Å and 2 Ge at 3.52 to 3.67 Å", "moment_muB": {"r2SCAN": 0.9}, "counts_as_the_interface": false, "energy_eV": {"r2SCAN": 1.08, "HSE06": 1.04}, "raises_the_upper_ends_levels_against_the_lowers_by_eV": {"r2SCAN": 0.6}}, {"relaxed_in": "r2SCAN", "place": "the interior of GeO₂", "sort": "as an interstitial", "height_over_the_boundary_A": 8.0, "neighbours": "2 O at 2.61 to 2.77 Å and 1 Ge at 3.36 Å", "moment_muB": {"r2SCAN": 0.9}, "counts_as_the_interface": false, "energy_eV": {"r2SCAN": 1.11}, "raises_the_upper_ends_levels_against_the_lowers_by_eV": {"r2SCAN": 0.6}}, {"relaxed_in": "r2SCAN", "place": "the interior of GeO₂", "sort": "in place of O", "height_over_the_boundary_A": 8.9, "neighbours": "1 Ge at 2.13 Å", "replaces_atom": 137, "moved_off_that_site_A": 1.4, "largest_move_of_another_atom_A": 1.1, "moment_muB": {"r2SCAN": 1.0}, "counts_as_the_interface": false, "energy_eV": {"r2SCAN": 0.21}, "raises_the_upper_ends_levels_against_the_lowers_by_eV": {"r2SCAN": 0.42}}, {"relaxed_in": "r2SCAN", "place": "the interior of GeO₂", "sort": "in place of O", "height_over_the_boundary_A": 9.1, "neighbours": "1 Ge at 2.13 Å", "replaces_atom": 138, "moved_off_that_site_A": 1.4, "moment_muB": {"r2SCAN": 1.0}, "counts_as_the_interface": false, "energy_eV": {"r2SCAN": 0.13}, "raises_the_upper_ends_levels_against_the_lowers_by_eV": {"r2SCAN": 0.1}}], "change_in_an_electrons_potential_energy": {"about": "In r²SCAN, with the dopant on that lowest site: the median over the other atoms in slices of 4 Å, against the deep atoms of Ge.", "height_over_the_boundary_A": [-30, -26, -22, -18, -14, -10, -6, -2, 2, 6, 10, 14, 16], "eV": [0.0, 0.0, 0.0, 0.01, 0.03, 0.05, 0.12, 0.22, 0.32, 0.4, 0.36, 0.36, 0.36]}, "why_null": ["For r²SCAN's segregation energy from GeO₂, HSE06's segregation energy from GeO₂, r²SCAN's partition energy and HSE06's partition energy: such values for the interior of SiO₂ missed measurements by 2.5 eV or more, so the calculated energies in the oxide are given only in sites."], "structures": {"about": "Cartesian positions in Å, both relaxed in r²SCAN. The doped one has the lowest site at the interface, and began with the dopant in a hole of the clean one. Atoms count from 1.", "cell": [[8.0271, 0.0, 0.0], [0.0, 8.0271, 0.0], [0.0, 0.0, 61.9253]], "boundary_z": 37.73, "held_atoms": [81, 82, 83, 84, 85, 86, 87, 88, 89, 90, 91, 92, 93, 94, 95, 96, 104, 108, 113, 118, 119, 120, 121, 123, 129, 133, 139, 144], "clean": ["Ge 3.876 1.667 37.142", "Ge 4.126 6.406 37.097", "Ge 8.001 2.285 37.131", "Ge 0.034 5.613 37.296", "Ge 5.948 2.057 35.851", "Ge 6.129 6.059 35.801", "Ge 1.938 1.941 35.719", "Ge 2.028 5.996 35.889", "Ge 5.991 4.042 34.399", "Ge 6.077 0.048 34.403", "Ge 1.945 7.948 34.366", "Ge 2.034 4.014 34.407", "Ge 4.010 4.025 32.954", "Ge 4.020 8.002 33.017", "Ge 8.015 0.002 32.912", "Ge 0.000 4.018 33.002", "Ge 4.016 1.987 31.580", "Ge 4.012 6.030 31.547", "Ge 0.015 2.031 31.545", "Ge 8.003 6.001 31.542", "Ge 6.019 2.004 30.143", "Ge 6.008 6.009 30.115", "Ge 2.022 2.011 30.133", "Ge 1.997 6.024 30.135", "Ge 6.009 4.001 28.705", "Ge 6.021 8.028 28.713", "Ge 2.003 0.003 28.713", "Ge 2.014 4.017 28.712", "Ge 4.010 4.012 27.280", "Ge 4.012 0.000 27.293", "Ge -0.001 0.002 27.289", "Ge 0.000 4.008 27.296", "Ge 4.009 2.003 25.865", "Ge 4.014 6.023 25.867", "Ge -0.001 2.007 25.868", "Ge -0.001 6.017 25.874", "Ge 6.018 2.006 24.447", "Ge 6.022 6.020 24.448", "Ge 2.004 2.004 24.444", "Ge 2.005 6.019 24.449", "Ge 6.019 4.013 23.027", "Ge 6.021 8.027 23.026", "Ge 2.004 8.024 23.025", "Ge 2.006 4.013 23.026", "Ge 4.013 4.013 21.605", "Ge 4.013 8.025 21.606", "Ge -0.001 8.026 21.603", "Ge -0.001 4.013 21.605", "Ge 4.013 2.006 20.185", "Ge 4.013 6.020 20.183", "Ge -0.001 2.007 20.183", "Ge 8.026 6.019 20.183", "Ge 6.019 2.006 18.763", "Ge 6.019 6.019 18.762", "Ge 2.006 2.006 18.763", "Ge 2.006 6.020 18.762", "Ge 6.019 4.013 17.341", "Ge 6.020 8.027 17.341", "Ge 2.006 8.027 17.341", "Ge 2.006 4.013 17.341", "Ge 4.013 4.013 15.920", "Ge 4.013 8.027 15.920", "Ge -0.001 8.027 15.920", "Ge -0.001 4.013 15.921", "Ge 4.013 2.006 14.499", "Ge 4.013 6.020 14.500", "Ge 0.000 2.006 14.500", "Ge 0.000 6.020 14.500", "Ge 6.020 2.007 13.079", "Ge 6.020 6.020 13.079", "Ge 2.006 2.006 13.079", "Ge 2.006 6.020 13.079", "Ge 6.020 4.013 11.660", "Ge 6.020 8.027 11.660", "Ge 2.006 8.027 11.660", "Ge 2.006 4.013 11.660", "Ge 4.013 4.014 10.243", "Ge 4.013 8.027 10.243", "Ge 0.000 8.027 10.243", "Ge 0.000 4.014 10.243", "Ge 4.014 2.007 8.832", "Ge 4.014 6.020 8.832", "Ge 0.000 2.007 8.832", "Ge 0.000 6.020 8.832", "Ge 6.020 2.007 7.413", "Ge 6.020 6.020 7.413", "Ge 2.007 2.007 7.413", "Ge 2.007 6.020 7.413", "H 6.020 0.818 6.450", "H 6.020 3.196 6.450", "H 6.020 7.209 6.450", "H 6.020 4.831 6.450", "H 2.007 3.196 6.450", "H 2.007 0.818 6.450", "H 2.007 4.831 6.450", "H 2.007 7.209 6.450", "Ge 7.609 3.273 45.441", "Ge 7.651 6.849 49.259", "Ge 2.911 5.991 44.554", "Ge 0.466 4.006 48.285", "Ge 5.401 6.855 42.627", "Ge 3.297 4.952 49.838", "Ge 0.066 1.557 40.269", "Ge 3.054 3.064 53.913", "Ge 3.123 2.683 40.228", "Ge 0.782 6.549 40.362", "Ge 4.555 3.176 44.752", "Ge 0.367 4.806 53.987", "Ge 4.250 2.291 51.121", "Ge 4.688 7.816 49.187", "Ge 3.561 0.571 46.463", "Ge 5.453 1.869 42.007", "Ge 6.067 2.461 53.647", "Ge 3.937 5.746 40.140", "Ge 0.491 1.130 47.338", "Ge 0.096 5.277 43.200", "Ge 1.565 6.677 51.797", "H 2.090 7.804 52.651", "H 7.842 5.519 55.205", "H 6.179 1.213 54.505", "H 2.640 1.928 54.836", "O 0.214 0.012 41.078", "O 2.084 4.485 54.239", "O 0.081 3.915 37.808", "O 5.901 0.467 42.928", "O 3.892 6.291 48.899", "O 3.800 0.832 50.270", "O 2.076 4.175 48.887", "O 4.747 3.518 54.183", "O 7.968 1.583 45.735", "O 0.983 7.268 50.255", "O 1.238 6.215 44.125", "O 2.914 2.523 52.240", "O 0.085 3.632 43.806", "O 3.264 4.327 44.952", "O 0.445 5.264 41.492", "O 4.891 0.520 47.606", "O 5.910 3.576 45.775", "O 7.617 3.261 53.725", "O 7.942 7.558 47.687", "O 6.222 7.536 49.966", "O 5.136 3.178 43.106", "O 3.247 6.970 45.942", "O 0.230 5.807 52.554", "O 3.607 4.218 40.905", "O 7.422 5.123 49.091", "O 5.304 6.522 40.910", "O 7.964 2.341 48.502", "O 3.911 1.587 45.096", "O 7.930 6.376 38.868", "O 4.044 0.023 37.779", "O 3.775 6.534 43.144", "O 2.827 5.510 51.426", "O 2.232 1.192 47.402", "O 4.482 3.691 50.098", "O 4.445 5.407 38.508", "O 6.523 5.891 43.533", "O 0.478 4.294 46.552", "O 6.700 2.394 40.900", "O 3.469 2.679 38.524", "O 1.435 2.569 40.591", "O 7.966 1.238 38.552", "O 2.489 6.723 40.036", "O 4.019 1.459 41.088", "O 5.752 2.023 51.978"], "doped": ["Ge 3.674 1.736 37.121", "Ge 4.061 6.494 37.073", "Ge 7.483 2.636 37.668", "Ge 0.251 5.707 37.165", "Ge 5.907 2.069 35.852", "Ge 6.167 6.081 35.901", "Ge 1.727 1.991 35.676", "Ge 2.119 6.117 35.650", "Ge 6.039 4.089 34.434", "Ge 6.136 0.040 34.431", "Ge 2.026 8.085 34.228", "Ge 2.071 4.026 34.354", "Ge 4.077 4.051 32.938", "Ge 4.126 8.062 32.952", "Ge 8.045 0.038 32.866", "Ge 0.027 4.071 32.975", "Ge 4.089 2.040 31.531", "Ge 4.071 6.058 31.521", "Ge 0.023 2.079 31.522", "Ge 8.025 6.038 31.501", "Ge 6.066 2.052 30.080", "Ge 6.047 6.043 30.067", "Ge 2.055 2.051 30.130", "Ge 2.043 6.060 30.124", "Ge 6.046 4.043 28.652", "Ge 6.055 8.064 28.674", "Ge 2.038 0.042 28.704", "Ge 2.049 4.051 28.699", "Ge 4.036 4.046 27.253", "Ge 4.038 0.036 27.270", "Ge 0.040 0.034 27.268", "Ge 0.045 4.046 27.267", "Ge 4.034 2.036 25.841", "Ge 4.037 6.058 25.845", "Ge 0.033 2.038 25.846", "Ge 0.035 6.053 25.848", "Ge 6.048 2.035 24.432", "Ge 6.049 6.051 24.433", "Ge 2.032 2.033 24.420", "Ge 2.034 6.051 24.422", "Ge 6.044 4.042 23.012", "Ge 6.045 8.055 23.010", "Ge 2.029 8.054 23.000", "Ge 2.030 4.042 23.004", "Ge 4.038 4.037 21.589", "Ge 4.038 8.051 21.588", "Ge 0.020 8.051 21.585", "Ge 0.021 4.038 21.588", "Ge 4.034 2.029 20.168", "Ge 4.034 6.042 20.168", "Ge 0.018 2.030 20.168", "Ge 8.045 6.042 20.167", "Ge 6.038 2.025 18.747", "Ge 6.038 6.038 18.747", "Ge 2.025 2.025 18.750", "Ge 2.025 6.038 18.750", "Ge 6.035 4.030 17.328", "Ge 6.035 8.044 17.329", "Ge 2.022 8.044 17.330", "Ge 2.022 4.030 17.330", "Ge 4.027 4.026 15.910", "Ge 4.027 8.040 15.910", "Ge 0.014 8.040 15.910", "Ge 0.014 4.026 15.910", "Ge 4.023 2.018 14.491", "Ge 4.023 6.032 14.491", "Ge 0.010 2.018 14.491", "Ge 0.011 6.032 14.492", "Ge 6.029 2.015 13.073", "Ge 6.029 6.028 13.074", "Ge 2.016 2.014 13.073", "Ge 2.016 6.028 13.073", "Ge 6.026 4.020 11.656", "Ge 6.026 8.034 11.656", "Ge 2.012 8.034 11.656", "Ge 2.012 4.020 11.656", "Ge 4.018 4.015 10.241", "Ge 4.018 8.028 10.241", "Ge 0.005 8.028 10.241", "Ge 0.005 4.015 10.241", "Ge 4.014 2.007 8.832", "Ge 4.014 6.020 8.832", "Ge 0.000 2.007 8.832", "Ge 0.000 6.020 8.832", "Ge 6.020 2.007 7.413", "Ge 6.020 6.020 7.413", "Ge 2.007 2.007 7.413", "Ge 2.007 6.020 7.413", "H 6.020 0.818 6.450", "H 6.020 3.196 6.450", "H 6.020 7.209 6.450", "H 6.020 4.831 6.450", "H 2.007 3.196 6.450", "H 2.007 0.818 6.450", "H 2.007 4.831 6.450", "H 2.007 7.209 6.450", "Ge 7.576 3.248 45.482", "Ge 7.624 6.821 49.288", "Ge 2.891 5.949 44.534", "Ge 0.438 3.975 48.325", "Ge 5.413 6.806 42.592", "Ge 3.281 4.930 49.845", "Ge 0.238 1.504 40.564", "Ge 3.054 3.064 53.913", "Ge 3.236 2.644 40.255", "Ge 0.771 6.504 40.419", "Ge 4.493 3.144 44.780", "Ge 0.367 4.806 53.987", "Ge 4.248 2.278 51.122", "Ge 4.663 7.790 49.194", "Ge 3.511 0.529 46.480", "Ge 5.590 1.870 42.086", "Ge 6.067 2.461 53.647", "Ge 3.794 5.813 40.213", "Ge 0.460 1.097 47.378", "Ge 0.096 5.170 43.148", "Ge 1.564 6.677 51.799", "H 2.090 7.804 52.651", "H 7.842 5.519 55.205", "H 6.179 1.213 54.505", "H 2.640 1.928 54.836", "O -0.043 -0.140 41.100", "O 2.084 4.485 54.239", "O 0.589 3.955 37.302", "O 5.813 0.417 43.009", "O 3.859 6.270 48.897", "O 3.787 0.820 50.274", "O 2.055 4.138 48.912", "O 4.747 3.518 54.183", "O 7.937 1.559 45.779", "O 0.964 7.266 50.263", "O 1.243 6.159 44.013", "O 2.914 2.523 52.240", "O 0.081 3.571 43.853", "O 3.217 4.301 45.013", "O 0.403 5.118 41.420", "O 4.860 0.473 47.602", "O 5.871 3.543 45.773", "O 7.617 3.261 53.725", "O 7.897 7.526 47.711", "O 6.188 7.504 49.987", "O 4.989 3.140 43.107", "O 3.156 6.951 45.921", "O 0.230 5.807 52.554", "O 3.454 4.249 40.901", "O 7.406 5.092 49.146", "O 5.281 6.472 40.865", "O 7.936 2.311 48.542", "O 3.849 1.561 45.126", "O 8.223 6.360 38.786", "O 3.992 0.109 37.744", "O 3.812 6.424 43.143", "O 2.823 5.506 51.430", "O 2.201 1.143 47.449", "O 4.476 3.677 50.096", "O 3.835 5.513 38.498", "O 6.539 5.820 43.462", "O 0.425 4.280 46.596", "O 7.083 2.451 41.404", "O 3.154 2.655 38.521", "O 1.786 2.094 41.041", "O 8.173 1.487 38.799", "O 2.465 6.914 40.474", "O 4.492 1.554 40.771", "O 5.750 2.016 51.979", "Cl 6.095 3.825 38.851"]}, "notes_on_the_results": {"warnings": ["At the interface r²SCAN puts Cl 0.17 eV lower in place of O, so the main values aren't those of its lowest site.", "In r²SCAN a site at the interface is only 0.04 eV over the interface's lowest and gives a shift of +0.48 eV, so the shift hangs on which is taken.", "In r²SCAN a site at the interface is only 0.09 eV over the interface's lowest and gives a shift of +0.52 eV, so the shift hangs on which is taken.", "The bands still bend where they're read, so that r²SCAN's shift changes by 0.06 eV across those layers.", "The doped cell has a partly filled band. So its step includes the band bending in Ge by any carriers that balance the dopant's charge, and isn't a change in the band offset."]}, "run_times": ["r²SCAN relaxation in our DFT code, 26 runs (165 to 166 atoms): 313 to 1,191 s each on 16 vCPUs (AMD EPYC).", "search of the dopant's sites with the learned potential PET-MAD (165 atoms): 580 s on 16 vCPUs (Intel Xeon).", "r²SCAN relaxation in our DFT code, 38 runs (165 to 166 atoms): 393 to 2,773 s each on 32 vCPUs (AMD EPYC).", "r²SCAN single point in our DFT code, 21 runs (2 to 166 atoms): 6 to 638 s each on 16 vCPUs (AMD EPYC).", "r²SCAN single point in our DFT code, 8 runs (165 to 166 atoms): 382 to 968 s each on 60 vCPUs (AMD EPYC, Intel Xeon).", "r²SCAN single point in our DFT code, 2 runs (166 atoms): 299 to 361 s each on 32 vCPUs (AMD EPYC).", "HSE06 single point in our DFT code, 2 runs (165 atoms): 146 to 147 s each on 32 vCPUs (AMD EPYC).", "HSE06 single point in our DFT code, 10 runs (165 to 166 atoms): 242 to 749 s each on 60 vCPUs (AMD EPYC, Intel Xeon).", "run in our DFT code that needed a larger machine (166 atoms): 475 s on 60 vCPUs (Intel Xeon).", "HSE06 single point in our DFT code, 2 runs (2 to 9 atoms): 15 to 19 s each on 16 vCPUs (AMD EPYC).", "r²SCAN band edges of a bulk crystal in our DFT code, 2 runs (2 atoms): 4 to 6 s each on 16 vCPUs (AMD EPYC).", "HSE06 band edges of a bulk crystal in our DFT code (2 atoms): 6 s on 16 vCPUs (AMD EPYC)."]}